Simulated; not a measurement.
{"formula": "Pt3Ga4", "space_group": "C2/m", "property": "relaxed structure and formation energy", "method": {"name": "r²SCAN", "program": "our DFT code", "known_error": "On alloys and other crystals with few anions or none in our tests, it missed measured formation enthalpies by 0.05 eV per atom and volumes by 1.5% on average."}, "notes": ["A learned potential took the relaxation's first steps, and DFT finished it. No distortion of lower symmetry was looked for, except any that an order of spins or orbitals brings, so the crystal may be unstable against one.", "The values with spin–orbit coupling rest on a further run, with no atom moved. All the others leave it out. In our tests on six compounds, our DFT code and VASP differed by 0.01 eV per atom on average in the coupling's effect on the formation energy.", "The hull is built from a list of measured and predicted phases of these elements, in the same method. Most of those were relaxed by a learned potential and then loosely by DFT, which in a few left the potential's cell as it was.", "In our tests the cohesive energies of 22 transition metals missed by 0.4 eV per atom on average, and a compound carries its elements' errors in proportion.", "The states at the Fermi level are averaged over about 0.1 eV.", "A label such as Pt1 counts that element's sites, in the structure's order.", "The formation energy is relative to fcc Pt and α-Ga.", "Our list of phases has no other structure of this formula, so none was compared."], "structure": {"cell": {"a": 12.243, "b": 3.644, "c": 6.153, "beta": 113.46}, "sites": [["Pt", "2a", 0, 0, 0], ["Pt", "4i", 0.2499, 0, 0.3041], ["Ga", "4i", 0.1559, 0, 0.8337], ["Ga", "4i", 0.4118, 0, 0.6994]], "relaxed_in": "r²SCAN", "before_relaxation": {"source": "a calculated one from the Alexandria database", "space_group": "C2/m", "cell": {"a": 12.39, "b": 3.671, "c": 6.228, "beta": 113.41}, "sites": [["Pt", "2a", 0, 0, 0], ["Pt", "4i", 0.2492, 0, 0.3041], ["Ga", "4i", 0.1566, 0, 0.8357], ["Ga", "4i", 0.4114, 0, 0.6987]]}}, "values": {"formation_energy_eV_per_atom": -0.577, "energy_above_hull_meV_per_atom": 97, "cohesive_energy_eV_per_atom": 4.63, "band_gap_eV": 0.0, "states_at_fermi_level_per_eV_per_atom": 0.35, "unenhanced_sommerfeld_coefficient_mJ_per_K2_per_mol_of_atoms": 0.82, "density_g_per_cm3": 11.4, "volume_Å3_per_atom": 17.99, "magnetic_order": "none", "formation_energy_with_spin_orbit_eV_per_atom": -0.551, "band_gap_with_spin_orbit_eV": 0.0, "states_at_fermi_level_with_spin_orbit_per_eV_per_atom": 0.34, "dimensions_of_bonding": 3, "is_polar": false, "nearest_neighbours_Å": {"Pt–Ga": 2.45}, "neighbours": {"Pt1": "6 Ga (2 at 2.50 and 4 at 2.51 Å) and 2 Pt at 2.88 Å", "Pt2": "6 Ga at 2.45 to 2.68 Å and 3 Pt (1 at 2.88 and 2 at 3.02 Å)", "Ga1": "4 Pt (2 at 2.48, 1 at 2.50 and 1 at 2.66 Å) and 2 Ga at 3.01 Å", "Ga2": "5 Pt (1 at 2.45, 2 at 2.51 and 2 at 2.68 Å)"}, "lowest_mixture_of_other_formulas": [{"formula": "PtGa", "space_group": "P6_3/mmc", "share_of_atoms": 0.571, "formation_energy_eV_per_atom": -0.708, "structure_is_from": "Alexandria"}, {"formula": "PtGa2", "space_group": "Fm-3m", "share_of_atoms": 0.429, "formation_energy_eV_per_atom": -0.63, "structure_is_from": "the Materials Project"}], "energy_above_that_mixture_meV_per_atom": 97}, "notes_on_the_results": {"notes": ["No lower state came from starting with parallel spins."]}, "run_times": {"relaxation_and_ground_state": ["The learned potential PET-MAD, first guess at the structure, which DFT may not use (7 atoms): 16 s on 4 vCPUs (AMD EPYC).", "Our DFT code, r²SCAN single point, 4 runs (7 atoms): from 19 s (288 k-points, light settings) to 1.8 min (288 k-points, spin-polarised, light settings) on 4 vCPUs (AMD EPYC), summing to 3.6 min.", "Our DFT code, r²SCAN single point (7 atoms, 768 k-points): 9 s on 16 vCPUs (AMD EPYC).", "Our DFT code, r²SCAN relaxation (7 atoms, 324 k-points, 7 steps): 38 s on 16 vCPUs (Intel Xeon).", "Our DFT code, r²SCAN single point with band energies (7 atoms, 384 k-points, bands at 465 k-points): 14 s on 16 vCPUs (AMD EPYC).", "Our DFT code, r²SCAN single point with density of states (7 atoms, 225 k-points, 1,800-point k-mesh for the density of states): 8 s on 16 vCPUs (AMD EPYC).", "Our DFT code, r²SCAN+SOC single point with density of states (7 atoms, 225 k-points, 1,800-point k-mesh for the density of states): 2.6 min on 16 vCPUs (Intel Xeon).", "Together these used 75 vCPU-minutes."]}}